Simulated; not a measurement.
{"formula": "Cu3TaTe4", "space_group": "P-43m", "property": "point defect", "of": {"defect": "Fe on Ta's site"}, "method": {"name": "DD-RSH-CAM supercell at one k-point, with the atoms held where r²SCAN+rVV10 left them after a search in PBEsol, and corrected for its size", "program": "VASP 6.6.1, with our DFT code for the band gap and the permittivities, and pydefect 0.10.1 for the correction", "known_error": "Only four levels of V to Ni in semiconductors were checked, which were 0.5 eV from measured ones on average and up to 1.2."}, "notes": ["Charges from +1 to −3 were calculated, in a supercell of 48 atoms whose images lie 10.2 Å apart. There, at one mean-value k-point, away from Γ, VASP relaxed 24 defect structures with PBEsol, and then, with r²SCAN+rVV10, the best at each charge that the defect held. A relaxation stops, often at its first step in the second functional, once it is predicted to gain under 4 meV more in the first or 8 meV in the second, and that gain is counted. One that runs out of steps may have up to 50 meV left. The size correction (after Kumagai and Oba) uses a static permittivity of 9.2.", "Where Fe has a partly filled d or f shell, its levels are less sure, since its structures and spins come from semilocal functionals, and a hybrid too can misplace such a shell.", "Only the nearest neighbours are listed, so longer bonds may be left out.", "The remaining notes are on the crystal's structure and ground state.", "r²SCAN+rVV10 puts Cu's and Ag's filled d levels too high, so such a compound's gap is typically 0.6 to 1.1 eV too narrow, and can close."], "caution": "Some of these results are doubtful; see the notes after them.", "values": {"host_band_gap_eV": 1.86, "stable_charges": [0, -1, -2], "transition_levels": [{"charges": "0/-1", "above_valence_band_eV": 0.38, "below_conduction_band_eV": 1.47}, {"charges": "-1/-2", "above_valence_band_eV": 0.97, "below_conduction_band_eV": 0.89}]}, "structure": {"cell": {"a": 5.903}, "sites": [["Cu", "3c", 0, 0.5, 0.5], ["Ta", "1b", 0.5, 0.5, 0.5], ["Te", "4e", 0.2409, 0.2409, 0.2409]], "relaxed_in": "r²SCAN+rVV10", "starting_structure": "a calculated one from the Materials Project"}, "ground_state": {"method": "r²SCAN+rVV10", "program": "our DFT code", "energy_above_hull_meV_per_atom": 0, "magnetic_order": "none"}, "notes_on_the_results": {"notes": ["VASP then ran DD-RSH-CAM on four of the defect's structures and on the perfect cell, with the atoms held. Those are the states that were stable in r²SCAN or might become so, with any other spin that lay lowest in PBEsol but that neither of the two could hold, and the hybrid hasn't tested any other charge. The valence-band top is the perfect cell's highest level, moved by r²SCAN's step from its k-point to the true top, and the gap of 1.9 eV is DD-RSH-CAM's by our DFT code. These values leave out spin–orbit coupling, which narrows the ground state's gap by 0.09 eV. DD-RSH-CAM's share of exact exchange falls from 100% at short range to 11% at long range, which is the inverse of the crystal's electronic permittivity, and is half way between at 0.4 Å. Where a band edge is made of d levels whose shell isn't full, DD-RSH-CAM's gap can be far too wide: by 1 to 3 eV in the monoxides from MnO to NiO (Liu et al., 2020, J. Phys.: Condens. Matter 32, 015502). In our tests it is 0.7 eV too wide in TiO₂, whose shell is empty, and in LiCoO₂, whose cobalt has no moment, it is 6.5 eV where HSE06 gives 4.2. In our tests DD-RSH-CAM gives Cu₂O its measured gap, but makes those of CuCl, CuBr and CuI 0.5 to 0.8 eV too wide.", "As the Fermi level rises through the gap, the defect's charge goes from 0 to −1, then −2. (0/−1) lies 0.38 eV above the valence-band top and 1.47 eV below the conduction-band bottom. (−1/−2) lies 0.97 eV above the valence-band top and 0.89 eV below the conduction-band bottom. No positive state was found to be stable in the gap (though the crossing (+1/0) lies only 0.08 eV inside the valence band).", "Counting from the valence-band top, the study from r²SCAN+rVV10's energies, in HSE06's gap of 1.7 eV, has (+1/0) at 0.35 eV; (0/−1) at 0.77 eV; (−1/−2) at 1.22 eV. That puts (+1/0) 1.36 eV, (0/−1) 0.94 eV and (−1/−2) 0.49 eV below HSE06's conduction-band bottom.", "At a charge of −2, with five unpaired electrons and 84% of the atoms' spin on one Fe, it has 4 Te at 2.64 Å and 6 Cu at 2.88 to 2.94 Å, where Ta had 4 Te at 2.65 Å and 6 Cu at 2.95 Å. At a charge of −1, with four unpaired electrons and 93% of the atoms' spin on one Fe, it has 4 Te at 2.61 Å and 6 Cu at 2.88 to 2.99 Å, where Ta had 4 Te at 2.65 Å and 6 Cu at 2.95 Å. At a charge of 0, with three unpaired electrons and 81% of the atoms' spin on one Fe, it has 4 Te at 2.57 Å and 6 Cu at 2.91 to 3.01 Å, where Ta had 4 Te at 2.65 Å and 6 Cu at 2.95 Å.", "At a charge of +1, DD-RSH-CAM leaves a force of 1.1 eV/Å, net of any in the perfect cell, on an atom of a localised state that misses being stable by 0.08 eV, so that state might gain up to some tenths of an eV by relaxing."]}, "run_times": {"this_property": ["Our DFT code, r²SCAN DFPT permittivity and Born charges with their ground state (8 atoms, 5×5×5 k-mesh, further k-points of its own for the field's response): 28 s on 4 vCPUs (AMD EPYC).", "Our DFT code, RPA@r²SCAN dielectric matrix at one q-point with its ground state (8 atoms, 4 k-points, 858 empty bands, 150 eV screening cutoff): 11 s on 16 vCPUs (AMD EPYC).", "Our DFT code, DD-RSH-CAM single point (8 atoms, 5×5×5 k-mesh): 49 s on 16 vCPUs (AMD EPYC).", "Our DFT code, DD-RSH-CAM's screened stand-in single point with band energies (8 atoms, 5×5×5 k-mesh, bands at 6 k-points): 3.0 min on 16 vCPUs (AMD EPYC).", "Our DFT code, r²SCAN single point, 2 runs (8 atoms): 6 s (54 k-points) and 14 s (256 k-points) on 4 vCPUs.", "Our DFT code, r²SCAN single point with band energies, 3 runs (8 atoms): from 7 s (5×5×5 k-mesh, bands at 4 k-points) to 19 s (54 k-points, bands at 29 k-points) on 4 vCPUs, summing to 38 s.", "Our DFT code, HSE06 single point with band energies (8 atoms, 5×5×5 k-mesh, bands at 6 k-points): 1.9 min on 16 vCPUs (Intel Xeon).", "Our DFT code, r²SCAN DFPT Γ-point phonons, permittivity and Born charges with their ground state (8 atoms, 5×5×5 k-mesh, further k-points of its own for the field's response): 22 s on 16 vCPUs (AMD EPYC).", "pydefect, finite-size charge corrections, 27 runs: 2 to 3 s each on 4 vCPUs, summing to 55 s.", "Its runs, timed or not, include those on the perfect crystal, and the semilocal search for the defect's structures."]}}